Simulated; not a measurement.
{"step": "TiNCl2* → TiNCl* + Cl*", "face": "TiN(100)", "about": "Part of a network of reactions for the thermal atomic layer deposition of TiN on itself. The slab was cut from the crystal at rev-vdW-DF2's lattice (a = 4.230 Å), and is 6.4 Å thick, with its lowest 50% of atoms held and N and Ti outermost. In rev-vdW-DF2 it had the lowest surface energy of 6 endings with the film's own formula, of 6 low-index faces that aren't polar, each in its smallest cell. In rev-vdW-DF2's tests of this slab with Cl, CO and an adatom, a finer k-mesh than the energies' moved an energy of adsorption by up to 0.03 eV (1.4%), a wider cell (where the site was the same) by 0.010 eV (0.5%), and more held layers by 0.12 eV (6.2%), where the percentages are of those energies' mean size. Its low work function can bring the program's warning of density in the vacuum, but 7.5 Å more vacuum moved the energies of NH₃, NH₂ and Br by under 0.001 eV (0.1% of their binding). Vibrations are taken on a rigid slab, so by the reduced mass the stretch of a bond to one of its N, other than H's, can be a quarter or more too low.", "method": "Plane-wave PAW DFT in our DFT code. rev-vdW-DF2 made the structures and vibrations, from starts that learned potentials proposed, and r²SCAN+rVV10, optB88-vdW and RPBE are single points on those structures. optB88-vdW is close kin to rev-vdW-DF2, so their agreement shows little, and RPBE has no dispersion, so it binds large fragments too weakly. A star marks what is adsorbed. Each fragment is alone in its cell on a clean face, where a film that grows is crowded and rough. Energies are electronic, with no zero-point energy unless they say so. The slab is Ti48N48, with its lowest 48 atoms held, in a cell of 1.07 nm² by 22.5 Å, with a dipole correction. Its k-mesh is 2×2 shifted for structures and 3×3 for energies, which are extrapolated from a Gaussian smearing of 0.2 eV. Each energy had a search for lower electronic states. rev-vdW-DF2's also tested for a magnet, and the other methods have spin only where it found one. Wavenumbers are with the slab held still, so by the reduced mass the stretch of a bond to one of its atoms is too low, by up to about half where that atom is much the lighter. Reactants and products are each at their lowest found, and apart, from runs that aren't among those timed here. Atoms count as bonded within 1.22 times the sum of their covalent radii plus 0.1 Å, and hollows of different stacking aren't told apart.", "search": "The learned potential PET-MAD began 18 scans and 40 guesses with the bonds half made, and refined the lowest, which it also tried at 24 other places. Another learned potential climbed from 32 copies of the lowest tops. DFT tried 2 of the lowest paths, and a lower one may exist. Moves between sites and conformers are taken to be faster than the step. One calculator jumped between all these structures, which is the likely cause of any warning on its trajectory's energy.", "known_errors": ["Against 15 barriers of small molecules on Ru, Rh, Ir and NiAl, derived from measurements (three are those of functionals that match molecular beams, one of them RPBE), the mean absolute error was 0.41 eV (46% of the mean size) in rev-vdW-DF2, 0.50 (55%) in r²SCAN+rVV10, 0.35 (39%) in optB88-vdW and 0.16 (18%) in RPBE. On average rev-vdW-DF2 put the 7 from the gas 0.56 eV (77%) too low, the 5 splittings on the surface 0.29 eV (31%) too low and the 3 recombinations 0.28 eV (22%) too high. In rev-vdW-DF2, 29 differences between them of over 0.2 eV (0.87 on average) were 58% off, and 86% had the right sign. So rev-vdW-DF2 missed our pass mark (0.2 eV and 25%, with differences under 50% off and 85% right in sign). RPBE met it. Trends between faces are barely tested. No measured case had a halogen, a precursor or a large ligand, or was on Mo or a silicide.", "In all 26 whole reactions that were checked against tabulated enthalpies (of metal halides, carbonyls and RuO₄), all four methods put the way from the gaseous precursor to the film too far uphill, by a mean 1.6 to 1.9 eV a molecule (47% to 57% of the mean size). Their spread doesn't show this error, and how it's shared among the steps is unknown.", "A random 162 steps were searched again on PET-MAD alone, about three times as hard and from another seed. In rev-vdW-DF2 its top was over 0.1 eV lower (about 14% of a typical barrier) in 24, and that much higher in 11. Only 10 of the lower ones were converged saddles that lead to the products, and those were at most 0.5 eV lower.", "As a test of the program alone, VASP made r²SCAN+rVV10 single points on the same structures for 1099 steps of smaller fragments without spin. Its barriers differed from our DFT code's by a mean 0.004 eV (0.6% of their mean size), and by at most 0.03."], "outcome": "The top is a saddle that was converged on DFT's forces, with a negative curvature along its mode. DFT relaxations from its two sides gave the structures before and after it. Those could stop at 0.05 eV/Å, so either may be a shelf and no true minimum.", "top_above_the_reactants_eV": {"rev-vdW-DF2": 1.48, "r²SCAN+rVV10": 1.57, "optB88-vdW": 1.46, "RPBE": 1.44, "range": "0.13 eV, 9% of their mean size (0.11 eV without RPBE)"}, "reaction_energy_eV": {"rev-vdW-DF2": 1.22, "r²SCAN+rVV10": 1.09, "optB88-vdW": 1.17, "RPBE": 1.03, "range": "0.19 eV, 17% of their mean size (0.13 eV without RPBE)", "signs": "agree"}, "rates": {"about": "By transition-state theory, at kT/h over the highest in free energy of the top and the two sides, with no tunnelling, diffusion or count of equivalent paths. Where two fragments meet, a constant is per site, and is to be multiplied by both coverages. The adsorbate's atoms vibrate harmonically on a rigid slab, with imaginary modes and those under 50 cm⁻¹ raised to that, which understates the entropy of what is loosely bound.", "°C": [200, 300, 400], "forward": {"rev-vdW-DF2_zero_point_change_to_the_top_eV": -0.02, "rev-vdW-DF2_prefactor_over_the_top_at_300_°C_per_s": "5.5e+12", "log10_rate_constant_per_s": {"rev-vdW-DF2": [-2.8, -0.1, 1.9], "r²SCAN+rVV10": [-3.8, -0.9, 1.1], "optB88-vdW": [-2.6, 0.1, 2.0], "RPBE": [-2.4, 0.3, 2.1], "range": [1.4, 1.2, 1.0], "range_without_RPBE": [1.2, 1.0, 0.9]}}, "backward": {"rev-vdW-DF2_zero_point_change_to_the_top_eV": 0.0, "rev-vdW-DF2_prefactor_over_the_top_at_300_°C_per_s": "9.1e+11", "log10_rate_constant_per_s": {"rev-vdW-DF2": [9.2, 9.7, 10.0], "r²SCAN+rVV10": [6.8, 7.7, 8.3], "optB88-vdW": [8.8, 9.3, 9.7], "RPBE": [7.6, 8.3, 8.9], "range": [2.4, 2.0, 1.7], "range_without_RPBE": [2.4, 2.0, 1.7]}}}, "in_rev-vdW-DF2": {"apart": {"TiNCl2*": "Ti to 1 N and 4 Ti; Cl to 1 Ti (×2); N to 1 Ti", "TiNCl*": "Ti to 1 N and 4 Ti; Cl to 1 Ti; N to 1 Ti", "Cl*": "Cl to 1 Ti"}, "along_the_path": {"before": {"eV_against_the_top_on_the_structures_mesh": -1.48, "parting_Ti1–Cl2_Å": 2.35, "bonded": "Ti to 1 N and 4 Ti; Cl to 1 Ti (×2); N to 1 Ti"}, "top": {"eV_against_the_top_on_the_structures_mesh": 0.0, "parting_Ti1–Cl2_Å": 3.98, "bonded": "Ti to 1 N and 4 Ti; Cl to 1 Ti (×2); N to 1 Ti"}, "after": {"eV_against_the_top_on_the_structures_mesh": -0.06, "parting_Ti1–Cl2_Å": 4.77, "bonded": "Ti to 1 N and 4 Ti; Cl to 1 Ti (×2); N to 1 Ti"}}, "at_the_top": {"bonds_to_the_slab_Å": {"Ti1–N(s)": [1.97], "Ti1–Ti(s)": [2.77, 3.07, 3.08, 3.26], "Cl2–Ti(s)": [2.5], "Cl3–Ti(s)": [2.61], "N4–Ti(s)": [1.92]}, "own_bonds_Å": {"Ti1–Cl3": 2.34, "Ti1–N4": 1.71}, "bader_charge_e": -0.95, "bader_charges_e": {"Ti1": 1.58, "Cl2": -0.71, "Cl3": -0.67, "N4": -1.15}, "work_function_eV": {"clean": 3.17, "with_it": 4.3}, "d_band_centre_of_the_bonded_atoms_when_clean_eV": 0.79, "largest_move_of_a_slab_atom_Å": 0.31, "wavenumbers_cm-1": "53i 72 97 102 153 174 209 244 284 348 536 845", "structure_Å": "Ti1 0.00 0.00 2.06; Cl2 -3.14 -2.43 2.37; Cl3 2.29 0.01 2.56; N4 -0.44 1.65 2.04; Ti(s) -0.37 1.97 0.14; Ti(s) 2.23 0.23 -0.04; Ti(s) -2.10 -0.65 -0.11; Ti(s) 0.50 -2.34 -0.16; N(s) 0.07 -0.21 0.10; Ti(s) -3.64 -3.08 0.01"}}, "run_times": ["a search for a fragment's poses with the learned potential PET-MAD (100 atoms): 346 s on 16 vCPUs (AMD EPYC).", "a search for a step's saddles with the learned potential PET-MAD (100 atoms): 352 s on 16 vCPUs (Intel Xeon).", "rev-vdW-DF2 search for a saddle and its ends in our DFT code, with the learned potential PET-MAD choosing the steps (100 atoms): 426 s on 16 vCPUs (AMD EPYC).", "rev-vdW-DF2 relaxation of a slab in our DFT code (96 atoms): 72 s on 16 vCPUs (Intel Xeon).", "rev-vdW-DF2 single point on a slab in our DFT code, with a search for lower electronic states, 3 runs (96 to 100 atoms): 50 to 1,188 s each on 16 vCPUs (AMD EPYC, Intel Xeon).", "r²SCAN+rVV10 single point on a slab in our DFT code, with a search for lower electronic states, 2 runs (96 to 100 atoms): 131 to 331 s each on 16 vCPUs (AMD EPYC).", "optB88-vdW single point on a slab in our DFT code, with a search for lower electronic states, 2 runs (96 to 100 atoms): 47 to 105 s each on 16 vCPUs (AMD EPYC, Intel Xeon).", "RPBE single point on a slab in our DFT code, with a search for lower electronic states, 2 runs (96 to 100 atoms): 47 to 60 s each on 16 vCPUs (Intel Xeon).", "searches for saddles and their ends with a learned potential, and not DFT (100 atoms): 22 s on one shared H100.", "rev-vdW-DF2 force constants of an adsorbate by finite differences in our DFT code (100 atoms): 360 s on 16 vCPUs (AMD EPYC)."]}